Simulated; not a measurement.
{"formula": "Cs3Bi2Br9", "space_group": "P-3m1", "property": "self-trapping of a carrier as a small polaron", "of": {"carrier": "hole"}, "method": {"name": "r²SCAN+rVV10 supercell at one k-point, searched from several distortions in PBEsol, with the carrier's self-interaction avoided by taking its energy from an orbital of the distorted, neutral cell and its forces from a run with a twentieth of it, and corrected for the cell's size", "program": "VASP 6.6.1, with our DFT code for the permittivities, and pydefect 0.10.1 for the correction", "known_error": "In 34 cases in oxides and halides, of which only three were free holes, it agreed with measurement on whether a carrier traps itself."}, "notes": ["The remaining notes are on the crystal's structure and ground state.", "Without spin–orbit coupling, the gap in r²SCAN+rVV10 of a compound of Pb, Bi or Po can be far wider than the real one, as it is in PbTe and Bi₂Te₃.", "With spin–orbit coupling a gap in r²SCAN+rVV10 is usually too narrow, so it needn't be nearer the real one than the gap without."], "caution": "Some of these results are doubtful; see the notes after them.", "structure": {"cell": {"a": 7.896, "c": 9.798}, "sites": [["Cs", "1a", 0, 0, 0], ["Cs", "2d", "1/3", "2/3", 0.336], ["Bi", "2d", "1/3", "2/3", 0.8068], ["Br", "3e", 0.5, 0, 0], ["Br", "6i", 0.1638, 0.8362, 0.6593]], "relaxed_in": "r²SCAN+rVV10", "starting_structure": "a measured one from the Crystallography Open Database"}, "values": {"trapping_energy_eV": null}, "ground_state": {"method": "r²SCAN+rVV10", "program": "our DFT code", "energy_above_hull_meV_per_atom": 0, "magnetic_order": "none"}, "notes_on_the_results": {"notes": ["The supercell has 56 atoms, and its images lie 9.8 Å apart. In that cell, at one mean-value k-point, away from Γ, VASP relaxed five starting distortions with PBEsol, and then with r²SCAN+rVV10 the four lowest that stayed localised. In r²SCAN+rVV10, at that k-point, the undistorted cell's highest filled orbital is 78% on Br and 22% on Bi, counting only what lies within spheres about the atoms. The hole's level is the energy of the highest filled orbital of the distorted, neutral cell.", "The numbers below aren't settled, and the hole may not be trapped at all, since it is spread over many atoms, and bound only by the correction for the cell's size.", "The hole traps itself, and gains 0.16 eV over a free one at the valence-band top. Its level lies 0.57 eV above that edge, and the distortion costs 0.41 eV of that.", "16% of its orbital is on one Bi, with 60% in all on six Br nearby. The Bi's 6 bonds to Br, of 2.74 to 2.96 Å, shorten by between 0.03 and 0.11 Å.", "These energies already include pydefect's correction for the cell's small size, mostly for the ions' polarisation beyond it. It lowers the hole's energy by 0.21 eV and deepens its level by 0.42 eV, but those parts depend on the supercell, and only the totals belong to the crystal. The correction uses a high-frequency permittivity of 3.9, and a static permittivity taken as 9.5 to 9.7 by axis. In our DFT code's perturbation theory with r²SCAN a polar vibration is too near zero in frequency to fix the permittivity, and that vibration is taken as real and very soft.", "Other starting structures left the hole on a pair of Br that were 3.84 Å apart, 0.11 eV higher, or on and around one Bi (one with 6 Br neighbours) but with another distortion, 0.07 eV higher (too little to tell which is truly lower). Spin–orbit coupling is left out, which on Br could change the trapping energy by a tenth of an eV or more.", "Hopping barrier: not settled, since the carrier's equivalent sites lie too far apart for this cell.", "Another form of this crystal is 4 meV per atom lower, so this one may be unstable to a distortion that this supercell can't hold."]}, "run_times": {"this_property": ["Our DFT code, r²SCAN single point, 2 runs (14 atoms): 8 s (18 k-points) and 23 s (100 k-points) on 4 vCPUs (AMD EPYC).", "Our DFT code, r²SCAN single point with band energies (14 atoms, 18 k-points, bands at 45 k-points): 11 s on 16 vCPUs (AMD EPYC).", "Our DFT code, r²SCAN single point with band energies (14 atoms, 18 k-points, bands at 15 k-points): 18 s on 4 vCPUs (AMD EPYC).", "Our DFT code, r²SCAN DFPT Γ-point phonons, permittivity and Born charges with their ground state (14 atoms, 36 k-points, further k-points of its own for the field's response): 56 s on 16 vCPUs (Intel Xeon).", "pydefect, finite-size charge corrections, 9 runs: 3 to 6 s each on 4 vCPUs (AMD EPYC), summing to 36 s."]}}